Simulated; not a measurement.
{"formula": "Ni3Zn4", "space_group": "P6_3/m", "property": "optical response and colour of a metal", "method": {"name": "r²SCAN", "program": "dft", "known_error": "In our tests on 21 metals, its reflectance near 633 nm missed the measured one by 4 percentage points in the median, but by 19 to 28 in copper, TiN and AuAl₂, and in an earlier test by 38 in VN."}, "notes": ["The spectrum is that of independent particles, without local fields or spin–orbit coupling. The free electrons' damping isn't calculated, but taken as 0.1 eV. The transitions between bands are smeared by 0.1 eV, and their lifetimes, which would smooth peaks and dips, are left out.", "A reflectance is a flat surface's at normal incidence, and the colour is that of its mirror reflection in daylight. They and ε are means over polarisations. The film is free-standing and has that mean ε, and the sunlight is AM1.5G. The sphere is far smaller than the wavelength, and a value for a range is a mean over photon energy.", "The lowest plasmon is taken as the first energy at which ε₁ rises through zero with an ε₂ under 2, or under 5 if that zero is sharp. The strongest peak of energy loss can lie far higher. Over 8 eV ε₁ often grazes zero, so the plasmon can be many eV wide, and another zero could have counted. Its energy hasn't been tested against measurement."], "structure": {"cell": {"a": 6.819, "c": 4.152}, "sites": [["Ni", "6h", 0.4741, 0.098, 0.25], ["Zn", "2c", "1/3", "2/3", 0.25], ["Zn", "6h", 0.0428, 0.7923, 0.25]], "relaxed_in": "r²SCAN", "starting_structure": "a calculated one from the Open Quantum Materials Database"}, "values": {"unscreened_plasma_energy_of_free_electrons_eV": 4.97, "least_unscreened_plasma_energy_over_polarisations_eV": 4.5, "polarisation_of_plasmon_and_onset": "along c", "lowest_plasmon_eV": 12.6, "interband_onset_eV": null, "reflectance_percent": {"450 nm": 44, "550 nm": 54, "633 nm": 62, "650 nm": 63}, "permittivity_at_633_nm": {"ε1": -8.1, "ε2": 15}, "interband_ε2": {"0.5 eV": 70, "0.75 eV": 52, "1 eV": 35, "1.25 eV": 31, "1.5 eV": 24, "2 eV": 14, "3 eV": 10, "5 eV": 7.0}, "plasmonic_quality_−ε1/ε2_at_633_nm": 0.55, "colour_CIELAB": {"L*": 79, "a*": 2, "b*": 11, "C*": 11}, "sunlight_absorbed_by_an_opaque_piece_percent": 36, "daylight_through_a_10_nm_film_percent": 33, "width_of_hyperbolic_range_eV": 0.0, "absorption_of_a_small_sphere_in_water_um2_per_um3": {"400 to 700 nm": 21, "700 to 1350 nm": 4.5}, "mean_interband_ε2_from_800_to_2500_nm": 40}, "ground_state": {"method": "r²SCAN", "program": "dft", "energy_above_hull_meV_per_atom": 67, "magnetic_order": "none"}, "notes_on_the_results": {"notes": ["The free electrons' plasma energy is 4.97 eV (4.5 across c and 5.8 along c). The plasmon is given for light polarised along c, where the crystal conducts best. That polarisation's ε₁ first rises through zero at 2.85 eV, but with an ε₂ of 9.8 that is too damped to count as a plasmon. The lowest zero that is sharp, or has little loss, is the plasmon at 12.60 eV.", "Up to 8 eV, the mean ε₂ of the transitions between bands has a local peak of 15 at 3.8 eV. For light polarised along c, the ε₂ of the transitions between bands is already over 1 at 0.3 eV, the lowest energy that is looked at, so no onset is given. A clear window, in which it stays under 1 just above the plasmon, is looked for only where the plasmon lies under 5 eV.", "At 633 nm, depending on the polarisation, it reflects 63% across c and 59% along c, a contrast of 4 points.", "The absorption of a small sphere of it in water has no strong, clear peak between 0.5 and 5 eV, but rises to 76 μm² per μm³ by 5 eV. The sphere's plasmon needs ε₁ near −3.5 and a small ε₂.", "From 3.69 eV to 3.86 eV, ε₁ is negative for one polarisation and positive for another, and that is the widest of several such stretches. But to count as hyperbolic it has to be larger in size than ε₂ in both, and no such range is 0.05 eV wide. Within that stretch it comes nearest at 3.78 eV, where ε is 1.5 + 15i across c and −1.5 + 15i along c."]}, "run_times": {"this_property": ["r²SCAN single point with independent-particle optics (14 atoms, 539 k-points, 191 bands, k·p interpolation between the k-points): 2.9 min on 4 vCPUs (AMD EPYC)."]}}